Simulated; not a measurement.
{"formula": "BaCaFeF7", "space_group": "P2_1/c", "property": "band gap", "method": {"name": "HSE06, without phonons or spin–orbit coupling", "program": "dft", "known_error": "In our tests on 44 magnetic insulators of 3d metals, HSE06 missed the measured gap, mostly an edge of absorption, by 0.7 eV on average, and was usually too wide."}, "notes": ["HSE06's band edges were sought on its k-mesh, at points where the ground state's bands lie at or near their edges, and where its own levels pointed to a narrower gap. So a place that symmetry doesn't fix is usually taken from those bands, and is only rough.", "Excitations within a partly filled d shell can absorb light far below this gap.", "Coordinates of k are in the reciprocal axes of the conventional cell.", "The remaining notes are on the crystal's structure and ground state.", "r²SCAN+U can choose the wrong magnetic order, or give one to a crystal that really has none."], "caution": "The crystal's structure or ground state is in some doubt; see the notes after the results.", "values": {"band_gap_eV": 5.25, "gap_type": "direct", "valence_top_at": "near k = (0.17, 0.1, 0.15)", "conduction_bottom_at": "near k = (0.17, 0.1, 0.15)", "least_direct_gap_eV": 5.25, "sizes_of_the_largest_moments_within_atomic_spheres_μB": {"Fe": 4.08, "F": 0.11}}, "structure": {"cell": {"a": 5.561, "b": 10.857, "c": 9.468, "beta": 92.18}, "sites": [["Ba", "4e", 0.2291, 0.1547, 0.4781], ["Ca", "4e", 0.2193, 0.573, 0.363], ["Fe", "4e", 0.3008, 0.6532, 0.7042], ["F", "4e", 0.0211, 0.7375, 0.7725], ["F", "4e", 0.1044, 0.5214, 0.1459], ["F", "4e", 0.1518, -0.0119, 0.1094], ["F", "4e", 0.2181, 0.7349, 0.5256], ["F", "4e", 0.4087, 0.1083, 0.8997], ["F", "4e", 0.4013, 0.5553, 0.8611], ["F", "4e", 0.4951, 0.7072, 0.2734]], "relaxed_in": "r²SCAN+U (U = 2.5 eV on Fe)", "starting_structure": "a calculated one from the Materials Project"}, "ground_state": {"method": "r²SCAN+U", "program": "dft", "energy_above_hull_meV_per_atom": 27, "band_gap_eV": 3.9, "magnetic_order": "antiferromagnetic", "kind_of_order_is_decided_in_this_method": false}, "notes_on_the_results": {"notes": ["The valence bands are as high at a point near k = (0.27, 0.03, 0.16), to within 0.01 eV.", "The conduction bands are as low at the zone-boundary point k = (0, 0.5, 0), to within 0.01 eV.", "The remaining notes are on the crystal's structure and ground state.", "The crystal's relaxation moved far from the starting structure.", "Another structure of this formula, one built by analogy with a form of BaCaCrF₇, in space group P2/c, lies 24 meV per atom below the crystal.", "The magnetic order is undecided, since the lowest states are too close to rank with confidence.", "The gap depends on the order: in r²SCAN+U and on the same k-points, another state, with a net moment of 2.5 μB per formula unit, has a gap that is 0.06 eV narrower."]}, "run_times": {"this_property": ["HSE06 single point with band energies (40 atoms, 12 k-points, bands at 8 k-points, spin-polarised): 2.3 min on 32 vCPUs (AMD EPYC)."]}}